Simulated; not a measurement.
{"formula": "Zr5Sn3P", "space_group": "P6_3/mcm", "property": "surface energy and work function", "of": {"face": "(1 0 -1 1)", "terminations": ["ZrSn, with ZrSn at 0.43 Å and Zr at 0.81 Å beneath it as cut", "Zr2P, with ZrSn at 0.73 Å beneath it as cut"]}, "method": {"name": "r²SCAN on a slab", "program": "dft", "known_error": "In our r²SCAN tests, work functions were 0.2 eV too low on average and up to 0.7 (37 faces of 16 crystals), and five elements' mean surface energies within 21% of measurement; compounds' are untested."}, "notes": ["The surface stress is rough: in our test on one face of a metal, it went from 0.8 to 1.9 N/m with the mesh and the thickness.", "The cut breaks 21.9 Zr–Zr (2.98 to 3.72 Å), 20.7 Zr–Sn (3.01 to 3.24 Å), 3.7 Sn–Sn (3.44 Å) and 3.7 Zr–P (2.61 Å) bonds per nm², for the two new faces together.", "The slab's two sides differ, so its energy and stress are their means, and any pair of numbers is in the order of the terminations.", "The slab is bare and stoichiometric. A learned potential (PET-OMat) chose its cut and starting positions, from which r²SCAN relaxed it, with its middle held. A reconstruction may have been missed, and no other thickness was tried.", "The values leave out spin–orbit coupling."], "structure": {"cell": {"a": 8.602, "c": 5.95}, "sites": [["Zr", "4d", "1/3", "2/3", 0], ["Zr", "6g", 0.25, 0, 0.25], ["Sn", "6g", 0.6004, 0, 0.25], ["P", "2b", 0, 0, 0]], "relaxed_in": "r²SCAN", "starting_structure": "a calculated one from the Materials Project", "slab": {"atoms": 54, "thickness_A": 13.9, "surface_cell": {"a": 8.6, "b": 10.46, "gamma": 65.7}}}, "values": {"mean_surface_energy_J_per_m2": 1.62, "work_function_eV": [3.8, 3.74], "mean_tensile_surface_stress_averaged_over_directions_N_per_m": 1.4, "outer_atoms_move_out_from_slab_middle_A": [{"Sn": -0.15, "Zr": -0.14}, {"Zr": -0.3, "P": 0.34}]}, "ground_state": {"method": "r²SCAN", "program": "dft", "energy_above_hull_meV_per_atom": 0, "magnetic_order": "none"}, "notes_on_the_results": {"notes": ["Another cut of this face gives 1.62 J/m²."]}, "run_times": {"this_property": ["The learned potential PET-OMat, first guess at the structure, which DFT may not use (18 atoms): 14 s on 4 vCPUs (AMD EPYC).", "The learned potential PET-OMat, screening and relaxations of candidate slabs, 4 runs (at most 112 atoms): from 60 s (1 face) to 3.3 min (11 faces) on 16 vCPUs (AMD EPYC), summing to 7.5 min.", "r²SCAN relaxation in a fixed cell, 6 runs (cell with vacuum): from 33 s (36 atoms, 35 k-points, 5 steps) to 3.6 min (108 atoms, 12 k-points, 6 steps) on 16 vCPUs (AMD EPYC), summing to 11 min.", "r²SCAN single point, 11 runs: from 19 s (18 atoms, 539 k-points) to 4.0 min (108 atoms, 24 k-points, cell with vacuum) on 16 vCPUs (AMD EPYC), summing to 17 min.", "Together these used 9.5 vCPU-hours.", "These runs were for 6 cuts of its faces together."]}}